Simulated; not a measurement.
{"formula": "SeO2", "space_group": "P4_12_12", "property": "piezoelectric response", "method": {"name": "r²SCAN, from the Berry phases and stresses of strained cells, the Born charges and the vibrations at Γ, at 0 K", "program": "dft", "known_error": "In our tests of r²SCAN on three crystals like wurtzite, d₃₃ was 2 to 20% from the measured one, and a soft crystal's coefficients, or those whose electrons' and atoms' parts largely cancel, can be much further off."}, "notes": ["The remaining notes are on the crystal's structure and ground state.", "The gap in r²SCAN is typically 20 to 30% too narrow, by our tests."], "values": {"largest_longitudinal_e_C_per_m2": null, "largest_longitudinal_d_pC_per_N": null, "largest_shear_d_pC_per_N": null, "size_of_hydrostatic_d_pC_per_N": null, "largest_longitudinal_g_mV_m_per_N": null, "largest_thickness_coupling_k2_percent": null, "largest_shear_thickness_coupling_k2_percent": null, "largest_clamped_film_e31f_C_per_m2": null, "largest_harvesting_figure_GPa": null, "e_C_per_m2": null, "d_pC_per_N": null}, "structure": {"cell": {"a": 4.967, "c": 7.152}, "sites": [["Se", "4a", 0.0624, 0.0624, 0], ["O", "8b", 0.1452, 0.253, 0.183]], "relaxed_in": "r²SCAN", "starting_structure": "a calculated one from the Alexandria database"}, "ground_state": {"method": "r²SCAN", "program": "dft", "energy_above_hull_meV_per_atom": 57, "magnetic_order": "none"}, "notes_on_the_results": {"notes": ["No reliable coefficients were found. A vibration at Γ is imaginary, at 87i cm⁻¹, so in r²SCAN the crystal would distort, unless zero-point motion or heat holds it. The response to a strain is given only at a minimum. That vibration's kinetic energy is 86% Se and 14% O. Moving the atoms along the vibration at 87i cm⁻¹ would lower the space group to P2_12_12_1.", "The remaining notes are on the crystal's structure and ground state.", "The crystal lies 57 meV per atom above another structure of this formula, a measured one (COD 9008418) in space group P4_2/mbc, whose strongest bonds, judged by their lengths, form chains."]}, "run_times": {"this_property": ["r²SCAN DFPT Γ-point phonons, permittivity and Born charges with their ground state (12 atoms, 96 k-points, further k-points of its own for the field's response): 40 s on 16 vCPUs (Intel Xeon)."]}}